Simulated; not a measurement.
{"formula": "La4BBrCl4", "space_group": "C2/m", "property": "plasma frequency and Fermi velocity", "method": {"name": "r²SCAN+rVV10", "program": "The DFT code and BoltzTraP2 26.3.1", "known_error": "In our tests on 28 metals, its plasma frequencies missed the measured ones by 13% in the median and were mostly too high, most of all in the magnets Fe and FeSn, at 1.7 and 2.6 times the measured."}, "notes": ["BoltzTraP2 interpolated the bands from 557 irreducible k-points. The sums over the Fermi surface are at 300 K, without spin–orbit coupling. The plasma frequency is Drude's, unscreened. All electrons are taken to have one mean free path λ, which isn't calculated. Correlations that make electrons heavier are left out."], "values": {"plasma_frequency_eV": 1.96, "rms_fermi_velocity_1e5_m_per_s": 3.11, "resistivity_times_mean_free_path_1e-16_ohm_m2": 43.3, "lowest_plasma_frequency_eV": 0.74, "highest_plasma_frequency_eV": 3.1, "resistivity_times_mean_free_path_along_best_axis_1e-16_ohm_m2": 18.2, "resistivity_times_mean_free_path_along_worst_axis_1e-16_ohm_m2": 230}, "structure": {"cell": {"a": 18.158, "b": 4.132, "c": 8.462, "beta": 109.19}, "sites": [["La", "4i", 0.156, 0, 0.1028], ["La", "4i", 0.5037, 0, 0.2204], ["B", "2a", 0, 0, 0], ["Br", "2c", 0, 0, 0.5], ["Cl", "4i", 0.3321, 0, 0.1399], ["Cl", "4i", 0.3251, 0, 0.6478]], "relaxed_in": "r²SCAN+rVV10", "starting_structure": "a calculated one from the Open Quantum Materials Database"}, "ground_state": {"method": "r²SCAN+rVV10", "program": "dft", "energy_above_hull_meV_per_atom": 39, "magnetic_order": "none"}, "notes_on_the_results": {"notes": ["The plasma frequency is 3.10 eV along b, 1.19 at 18° from c and 0.74 at 18° from the normal to the bc plane, with a root mean square of 1.96. On their own k-mesh, these sums have 0.46 states per eV and atom at the Fermi level.", "The resistivity times λ is 18.2 × 10⁻¹⁶ Ω m² along b, 99.3 at 18° from c and 230 at 18° from the normal to the bc plane, with a harmonic mean of 43.3."]}, "run_times": {"this_property": ["r²SCAN+rVV10 single point with band energies, 5 runs (10 atoms, 160 k-points): from 14 s (bands at 86 k-points) to 27 s (bands at 557 k-points) on 16 vCPUs (Intel Xeon), summing to 1.7 min.", "BoltzTraP2, band interpolation and Boltzmann transport, 3 runs (10 atoms, 3 bands): from 2 s (86 irreducible k-points) to 3 s (557 irreducible k-points) on 4 vCPUs (AMD EPYC), summing to 7 s.", "Together these used 28 vCPU-minutes."]}}